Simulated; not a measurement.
{"formula": "K2HgO2", "space_group": "I4/mmm", "property": "effective masses", "method": {"name": "r²SCAN without spin–orbit coupling or phonons, as the bare bands' conductivity masses, averaged over each edge's carriers at 300 K", "program": "The DFT code and BoltzTraP2 26.3.1", "known_error": "We have no test on bands as narrow as its holes', whose masses depend strongly on the functional, and whose real carriers often hop as small polarons, while in our tests the electrons' masses of 12 semiconductors were 8% off HSE06's."}, "notes": ["A carrier's mass is the harmonic mean over directions.", "The distance to the next band is the least at one k-point, among the states within 0.1 eV of the edge.", "Spin–orbit coupling on its heavy atoms can change the masses markedly.", "Values are capped at 50 mₑ. A heavier mass is only rough, and the interpolation's noise can make it far too light.", "Coordinates of k are in the reciprocal axes of the conventional cell.", "The remaining notes are on the crystal's structure and ground state.", "The gap in r²SCAN is typically 20 to 30% too narrow, by our tests."], "values": {"electron_mass_mₑ": 1.0, "electron_masses_by_direction_mₑ": {"in the ab plane": 0.7, "along c": 12}, "electron_density_of_states_mass_mₑ": 3.5, "effective_density_of_conduction_states_at_300_K_per_cm3": 1.7e+20, "conduction_bottom_at": "near k = (0.48, 0, 0)", "distance_to_the_next_conduction_band_eV": 1.83, "hole_mass_mₑ": 4.6, "hole_masses_by_direction_mₑ": {"in the ab plane": 3.1, "along c": "over 50"}, "hole_density_of_states_mass_mₑ": 8.5, "effective_density_of_valence_states_at_300_K_per_cm3": 6.2e+20, "valence_top_at": "Γ", "distance_to_the_next_valence_band_eV": 0.0}, "structure": {"cell": {"a": 3.899, "c": 13.957}, "sites": [["K", "4e", 0, 0, 0.3301], ["Hg", "2a", 0, 0, 0], ["O", "4e", 0, 0, 0.141]], "relaxed_in": "r²SCAN", "starting_structure": "a measured one from the Crystallography Open Database"}, "ground_state": {"method": "r²SCAN", "program": "dft", "energy_above_hull_meV_per_atom": 0, "magnetic_order": "none"}, "notes_on_the_results": {"notes": ["Holes, whose edge lies at Γ: 3.12 mₑ in the ab plane and 66 along c, with a harmonic mean of 4.58. Their density-of-states mass, with all bands and valleys, is 8.48 mₑ. Two bands meet at the edge."]}, "run_times": {"this_property": ["r²SCAN single point with band energies, 6 runs (5 atoms, 100 k-points): from 4 s (bands at 1 k-point) to 11 s (bands at 320 k-points) on 4 vCPUs, summing to 44 s.", "BoltzTraP2, band interpolation and Boltzmann transport (5 atoms, 3 bands, 464 irreducible k-points): 6 s on 4 vCPUs (AMD EPYC).", "Together these used 3.3 vCPU-minutes."]}}